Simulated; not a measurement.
{"property": "hyperfine couplings of a paramagnetic defect, as ESR and ENDOR would see them", "host": "zircon, ZrSiO₄", "formula": "ZrSiO4", "defect": "Y on a site of Zr next to Y on a site of Zr", "symbol": "Y_Zr–Y_Zr", "charge": -1, "spin_S": "1/2", "method": "Every coupling is calculated by DFT, and not measured, in the plane-wave PAW program VASP 6.6.1 (a patched build), with the tensors as in Szász, Hornos, Marsman and Gali (Phys. Rev. B 88, 075202). Each is under its method's name: the screened hybrid HSE06; DD-PBE0, an unscreened hybrid with a share of 1/ε∞ = 0.257 of exact exchange (with ε∞ from r²SCAN in our DFT code); the meta-GGA r²SCAN; or the GGA PBEsol. With less exact exchange a trapped carrier tends to spread further. The cell has 180 sites, on r²SCAN's lattice from our DFT code, with the Γ point alone, a cutoff of 400 eV and the PAW files O, Si_GW, Y_sv and Zr_sv_GW. The starting structure and the spin came from an earlier search over sites, shapes and spins, in r²SCAN and HSE06 in our DFT code. HSE06 relaxed it at that spin, aiming at forces under 0.05 eV/Å. Each method was then made self-consistent at that one structure and spin, from HSE06's orbitals. The contact term includes VASP's perturbative term for the core's polarisation at O, which VASP finds with a GGA's potential in every method. It leaves out the frozen core's polarisation at Si, Y and Zr. The calculation is scalar-relativistic, with no spin–orbit coupling, and so has no g shift and no orbital term. It has no vibrations either. Nuclear spins, moments and abundances are from EasySpin's table, after Stone (IAEA INDC(NDS)-0658 and 0650).", "lab_check": "For nuclei other than transition-metal guests' own, the method passed its check against 73 measured couplings of 45 centres: HSE06's median error in a coupling's size was 7%, with 65 within 30%. DD-PBE0's was 7%, r²SCAN's 10% and PBEsol's 19%. HSE06's median error in 16 measured quadrupole couplings' sizes was 8%, and 58 of 71 centres had the point group of their source's model. Signs weren't checked, and many of the measured values were read from abstracts or from others' tables. Another 8 measured centres have no finished calculation.", "known_error": "In tests in HSE06 on a few centres, the largest coupling of the atom with the most spin changed by up to 7% in a cell twice as large (5 centres, in SiC, AlN, Si₃N₄ and HfO₂), by up to 3% with a higher cutoff and finer grids (9 centres), and by under 1% when relaxed further (10). In the first two of those tests, weaker couplings changed by up to 11% and 6%. All of those were at the Γ point. For five more centres in smaller cells of InGaZnO₄, In₂O₃ and ZnO, three of them at a mean-value point, the higher cutoff and finer grids changed none by over 4%. In narrower gaps the spin reaches further, and the errors are larger: for Se⁺ in Si, in PBEsol, 512 sites on a mesh changed the nearest Si's coupling by about 20%, and a weaker one by over a factor of two. Each PAW file was tested on a few small radicals or free ions, against all-electron X2C in PySCF in the same functional, with the coupling's operator by our own code. Each isotope below has VASP's error in a for the worst test with s-like spin, and for the worst with pure p or d spin, whose a comes from polarisation alone, where there was such a test. Those errors are percentages of the all-electron HSE06 value, and a positive one lies on the side away from zero. With p or d spin, much of r²SCAN's and PBEsol's difference from HSE06 in a is this error in the core's treatment, so b and the atoms' spins compare the functionals more fairly. The field gradients weren't tested in that way. Quadrupole couplings of B, Zn, Ga, Ge and In may be somewhat off. Searching 61 defects again, with three times the random moves, found a lower state at 7 of their 183 stable charges (4%).", "definitions": "Couplings are for H = S·A·I, with the state's whole spin S, and include the sign of the isotope's magnetic moment. The isotropic part a is the contact term. The axial part b is half of the dipolar principal value of largest size, so an axial tensor has a + 2b along its axis and a − b across it. At g = 2, 28.0 MHz splits a line by 1 mT. Vzz is the electric field gradient's principal value of largest size, and η is |Vxx − Vyy|/|Vzz|. In the methods other than HSE06, b and Vzz are from the principal values whose axes lie nearest to HSE06's. An atom's spin is the net spin, in electrons, of all the space that is nearer to it than to any other atom, so a vacancy's is shared among its neighbours. The parts by angular momentum are those within its PAW sphere, which misses much of a diffuse orbital and can take in some of a neighbour's. Places are in Å from the defect's middle. They and the axes are in the Cartesian frame of the primitive cell below. A small v is a vacancy.", "notes": ["A small a of Zr is rough, and wasn't used in finding the point group. The couplings were calculated with VASP's fine grid doubled. "], "structure_in_HSE06": {"in_words": "One Y lies on an 8-fold site of Zr, with 8 O at 2.17 to 2.39 Å. One Y lies on an 8-fold site of Zr, with 8 O at 2.22 to 2.47 Å. Those two atoms are 3.77 Å apart.", "atoms_as_element_x_y_z_spin": ["Y -1.72 0.00 -0.77 0.00", "Y 1.72 0.00 0.76 0.00", "O -3.86 0.00 -1.18 0.00", "O 3.92 0.00 1.10 0.00", "O -0.46 0.00 1.17 0.00", "O 1.67 2.17 0.28 0.02", "O 1.66 -2.17 0.28 0.02", "O -1.61 -2.20 -0.41 0.00", "O -1.60 2.20 -0.40 0.00", "O 1.72 1.26 2.73 0.00", "O 1.72 -1.26 2.73 0.00", "O 0.53 0.00 -1.40 0.78", "O -2.96 0.00 1.25 0.00", "O -1.61 1.26 -2.79 0.02", "O -1.61 -1.26 -2.79 0.02", "O 3.02 0.00 -1.29 0.02", "Si 1.70 0.00 3.74 0.00", "Si -1.66 0.01 2.22 0.00"]}, "spin_on_all_atoms_by_element": {"HSE06": {"O": 1.03, "Si": -0.02, "Y": -0.01, "Zr": 0.0}, "DD-PBE0": {"O": 1.03, "Si": -0.01, "Y": -0.01, "Zr": 0.0}, "r²SCAN": {"O": 1.04, "Si": -0.02, "Y": -0.01, "Zr": -0.01}, "PBEsol": {"O": 1.04, "Si": -0.01, "Y": -0.01, "Zr": -0.01}}, "isotopes": {"⁸⁹Y": {"I": "1/2", "γ/2π_MHz/T": -2.095, "natural_abundance_percent": 100.0, "tests_on_radicals": {"with pure d spin": "none", "with s-like spin": {"all_electron_a_in_HSE06_MHz": -782, "VASP's_error_percent": {"HSE06": 3, "r²SCAN": 4, "PBEsol": 3}}, "VASP's_error_in_b_in_HSE06_percent": 8}}, "¹⁷O": {"I": "5/2", "γ/2π_MHz/T": -5.774, "Q_barn": -0.0256, "natural_abundance_percent": 0.038, "tests_on_radicals": {"with s-like spin": {"all_electron_a_in_HSE06_MHz": -275, "VASP's_error_percent": {"HSE06": 3, "r²SCAN": 15, "PBEsol": 6}}, "with pure p spin": {"all_electron_a_in_HSE06_MHz": -58.8, "VASP's_error_percent": {"HSE06": 5, "r²SCAN": 69, "PBEsol": 19}}, "VASP's_error_in_b_in_HSE06_percent": 2}}, "²⁹Si": {"I": "1/2", "γ/2π_MHz/T": -8.465, "natural_abundance_percent": 4.6832, "tests_on_radicals": {"with s-like spin": {"all_electron_a_in_HSE06_MHz": -416, "VASP's_error_percent": {"HSE06": 1, "r²SCAN": -5, "PBEsol": 2}}, "with pure p spin": {"all_electron_a_in_HSE06_MHz": -145, "VASP's_error_percent": {"HSE06": 3, "r²SCAN": -15, "PBEsol": 8}}, "VASP's_error_in_b_in_HSE06_percent": -1}}, "⁹¹Zr": {"I": "5/2", "γ/2π_MHz/T": -3.975, "Q_barn": -0.176, "natural_abundance_percent": 11.22, "tests_on_radicals": {"with pure d spin": {"all_electron_a_in_HSE06_MHz": 241, "VASP's_error_percent": {"HSE06": 16, "r²SCAN": 58}}, "with s-like spin": {"all_electron_a_in_HSE06_MHz": -255, "VASP's_error_percent": {"HSE06": -12, "r²SCAN": -9, "PBEsol": -10}}, "VASP's_error_in_b_in_HSE06_percent": 0}}}, "about_the_shells": "No symmetry was imposed on the runs. The approximate point group has those of the crystal's operations that keep the nearby atoms within 0.07 Å (0.2 Å in a flexible network, if its bonds match), and the main spins and their couplings within 15%, in HSE06 or on a mesh if one was run. Spins and tensors are averaged over it, since the supercell and its k-point often have less symmetry than the defect. Where they split like nuclei by more than that, the group found is too low. A shell is the nuclei of one element that lie about as far from the defect's middle and whose principal values match within about 5% of the largest, by symmetry or by chance. Its values are their mean, and its place, neighbours and axis are those of one of them. Only the defect's own atoms, those with the most spin and the most strongly coupled are given, and none that lies nearly as close to the defect's image in the next cell. The values are for one frozen structure, whose spin can be gathered on fewer atoms than ESR finds. A real centre that hops or tunnels between like distortions shows their average, and one on another of the host's sites may differ.", "approximate_point_group": "Cs", "shells": [{"nucleus": "⁸⁹Y", "count": 1, "role": "the defect's own", "place_Å": "-1.72 0.00 -0.76", "from_the_nearest_atom_with_the_most_spin_Å": 2.34, "neighbours": "8 O at 2.17 to 2.39 Å", "spin_on_each_atom": {"HSE06": -0.004, "DD-PBE0": -0.004, "r²SCAN": -0.005, "PBEsol": -0.004}, "spin_in_its_sphere_in_HSE06": {"s": -0.001, "p": -0.004, "d": -0.006}, "isotropic_a_MHz": {"HSE06": 3.62, "DD-PBE0": 3.63, "r²SCAN": 3.53, "PBEsol": 2.41}, "axial_b_MHz": {"HSE06": 0.13, "DD-PBE0": 0.14, "r²SCAN": 0.12, "PBEsol": 0.05}, "principal_values_in_HSE06_MHz": [3.87, 3.53, 3.45], "axis_of_b_in_HSE06": "0.96 0.00 -0.28"}, {"nucleus": "⁸⁹Y", "count": 1, "role": "the defect's own", "place_Å": "1.72 0.00 0.76", "from_the_nearest_atom_with_the_most_spin_Å": 2.47, "neighbours": "8 O at 2.22 to 2.47 Å", "spin_on_each_atom": {"HSE06": -0.005, "DD-PBE0": -0.005, "r²SCAN": -0.004, "PBEsol": -0.004}, "spin_in_its_sphere_in_HSE06": {"s": -0.001, "p": -0.003, "d": -0.006}, "isotropic_a_MHz": {"HSE06": 2.92, "DD-PBE0": 2.92, "r²SCAN": 2.76, "PBEsol": 2.09}, "axial_b_MHz": {"HSE06": 0.06, "DD-PBE0": 0.06, "r²SCAN": 0.14, "PBEsol": 0.08}, "principal_values_in_HSE06_MHz": [3.04, 2.9, 2.82], "axis_of_b_in_HSE06": "0.65 0.00 0.76"}, {"nucleus": "¹⁷O", "count": 1, "role": "the one with the most spin in HSE06", "place_Å": "0.53 0.00 -1.40", "neighbours": "1 Si at 1.68 Å and 2 Y at 2.34 to 2.47 Å", "spin_on_each_atom": {"HSE06": 0.784, "DD-PBE0": 0.797, "r²SCAN": 0.568, "PBEsol": 0.412}, "spin_in_its_sphere_in_HSE06": {"s": 0.011, "p": 0.626}, "isotropic_a_MHz": {"HSE06": -43.1, "DD-PBE0": -43.6, "r²SCAN": -64.6, "PBEsol": -14.1}, "core's_part_of_a_in_HSE06_MHz": 98.6, "axial_b_MHz": {"HSE06": -118, "DD-PBE0": -120, "r²SCAN": -86.3, "PBEsol": -60.4}, "principal_values_in_HSE06_MHz": [-279, 75.5, 74.1], "axis_of_b_in_HSE06": "0.00 1.00 0.00", "quadrupole_coupling_eQVzz/h_MHz": {"HSE06": -13.6, "DD-PBE0": -13.9, "r²SCAN": -9.21, "PBEsol": -5.75}, "η_in_HSE06": 0.46}, {"nucleus": "²⁹Si", "count": 1, "place_Å": "1.89 0.00 -2.39", "from_the_nearest_atom_with_the_most_spin_Å": 1.68, "neighbours": "4 O at 1.58 to 1.68 Å", "spin_on_each_atom": {"HSE06": -0.013, "DD-PBE0": -0.013, "r²SCAN": -0.013, "PBEsol": -0.007}, "spin_in_its_sphere_in_HSE06": {"s": -0.004, "p": -0.011, "d": -0.002}, "isotropic_a_MHz": {"HSE06": 29.2, "DD-PBE0": 29.3, "r²SCAN": 26.2, "PBEsol": 18.8}, "axial_b_MHz": {"HSE06": -1.09, "DD-PBE0": -1.11, "r²SCAN": -0.68, "PBEsol": -0.47}, "principal_values_in_HSE06_MHz": [31.4, 29.2, 27.0]}, {"nucleus": "¹⁷O", "count": 2, "place_Å": "1.75 -1.24 -3.40", "from_the_nearest_atom_with_the_most_spin_Å": 2.65, "neighbours": "1 Si at 1.60 Å and 2 Zr at 2.15 to 2.30 Å", "spin_on_each_atom": {"HSE06": 0.047, "DD-PBE0": 0.046, "r²SCAN": 0.058, "PBEsol": 0.054}, "spin_in_its_sphere_in_HSE06": {"s": 0.001, "p": 0.043}, "isotropic_a_MHz": {"HSE06": -2.79, "DD-PBE0": -2.71, "r²SCAN": -5.38, "PBEsol": -1.4}, "core's_part_of_a_in_HSE06_MHz": 7.11, "axial_b_MHz": {"HSE06": -8.69, "DD-PBE0": -8.44, "r²SCAN": -9.92, "PBEsol": -8.81}, "principal_values_in_HSE06_MHz": [-20.2, 6.01, 5.79], "axis_of_b_in_HSE06": "0.77 -0.01 -0.63", "quadrupole_coupling_eQVzz/h_MHz": {"HSE06": 2.41, "DD-PBE0": 2.43, "r²SCAN": 1.92, "PBEsol": 1.78}, "η_in_HSE06": 1.0}, {"nucleus": "¹⁷O", "count": 2, "place_Å": "1.67 2.17 0.28", "from_the_nearest_atom_with_the_most_spin_Å": 2.97, "neighbours": "1 Si at 1.61 Å, 1 Y at 2.23 Å and 1 Zr at 2.23 Å", "spin_on_each_atom": {"HSE06": 0.022, "DD-PBE0": 0.021, "r²SCAN": 0.034, "PBEsol": 0.035}, "spin_in_its_sphere_in_HSE06": {"s": 0.001, "p": 0.02}, "isotropic_a_MHz": {"HSE06": -3.61, "DD-PBE0": -3.56, "r²SCAN": -5.19, "PBEsol": -2.49}, "core's_part_of_a_in_HSE06_MHz": 3.25, "axial_b_MHz": {"HSE06": -4.15, "DD-PBE0": -4.0, "r²SCAN": -5.83, "PBEsol": -5.62}, "principal_values_in_HSE06_MHz": [-11.9, 0.61, 0.47], "axis_of_b_in_HSE06": "0.58 0.65 0.50", "quadrupole_coupling_eQVzz/h_MHz": {"HSE06": -2.49, "DD-PBE0": -2.49, "r²SCAN": -2.26, "PBEsol": -2.2}, "η_in_HSE06": 0.91}, {"nucleus": "¹⁷O", "count": 2, "place_Å": "-1.61 -1.26 -2.79", "from_the_nearest_atom_with_the_most_spin_Å": 2.85, "neighbours": "1 Si at 1.62 Å, 1 Zr at 2.11 Å and 1 Y at 2.39 Å", "spin_on_each_atom": {"HSE06": 0.022, "DD-PBE0": 0.02, "r²SCAN": 0.043, "PBEsol": 0.044}, "spin_in_its_sphere_in_HSE06": {"s": 0.001, "p": 0.021}, "isotropic_a_MHz": {"HSE06": -2.92, "DD-PBE0": -2.79, "r²SCAN": -5.52, "PBEsol": -2.12}, "core's_part_of_a_in_HSE06_MHz": 3.3, "axial_b_MHz": {"HSE06": -4.2, "DD-PBE0": -3.94, "r²SCAN": -7.28, "PBEsol": -6.97}, "principal_values_in_HSE06_MHz": [-11.3, 1.34, 1.22], "axis_of_b_in_HSE06": "0.85 0.28 0.44", "quadrupole_coupling_eQVzz/h_MHz": {"HSE06": -3.22, "DD-PBE0": -3.23, "r²SCAN": -2.9, "PBEsol": -2.82}, "η_in_HSE06": 0.1}, {"nucleus": "⁹¹Zr", "count": 1, "place_Å": "1.70 -0.01 -5.33", "from_the_nearest_atom_with_the_most_spin_Å": 4.1, "neighbours": "8 O at 2.12 to 2.30 Å", "spin_on_each_atom": {"HSE06": -0.001, "DD-PBE0": 0.0, "r²SCAN": -0.001, "PBEsol": -0.001}, "isotropic_a_MHz": {"HSE06": 1.51, "DD-PBE0": 1.47, "r²SCAN": 1.48, "PBEsol": 1.33}, "axial_b_MHz": {"HSE06": -0.24, "DD-PBE0": -0.24, "r²SCAN": -0.24, "PBEsol": -0.18}, "principal_values_in_HSE06_MHz": [1.88, 1.62, 1.02], "axis_of_b_in_HSE06": "0.00 1.00 0.00", "quadrupole_coupling_eQVzz/h_MHz": {"HSE06": -22.9, "DD-PBE0": -23.0, "r²SCAN": -22.6, "PBEsol": -21.8}, "η_in_HSE06": 0.15}], "agreement_between_methods": {"about": "Each is against HSE06. The overlap is 1 − Σ|s − s′|/Σ(|s| + |s′|) over all atoms, and is 1 where their spins are the same. The counts and the mean are over the shells above that have a principal value of 5 MHz or more in HSE06, and the mean is of the changes' sizes, in the principal value whose axis lies nearest to that of HSE06's largest. DD-PBE0 has nearly HSE06's share of exact exchange in this host, so their agreement is little test.", "DD-PBE0": {"overlap_of_the_atoms'_spins": 0.99, "shells_with_the_same_sign_of_a": "5 of 5", "same_strongest_shell": true, "mean_change_in_the_largest_principal_value_percent": 3}, "r²SCAN": {"overlap_of_the_atoms'_spins": 0.78, "shells_with_the_same_sign_of_a": "5 of 5", "same_strongest_shell": true, "mean_change_in_the_largest_principal_value_percent": 34}, "PBEsol": {"overlap_of_the_atoms'_spins": 0.64, "shells_with_the_same_sign_of_a": "5 of 5", "same_strongest_shell": true, "mean_change_in_the_largest_principal_value_percent": 30}}, "host_crystal": {"space_group": "I4_1/amd", "primitive_cell_Å": ["3.3114 3.3114 2.9940", "-3.3114 -3.3114 2.9940", "3.3114 -3.3114 -2.9940"], "supercell_matrix": [[-3, -2, -2], [2, 0, -1], [0, -1, 2]], "nearest_image_Å": 13.8}, "run_times": ["a rough start in PBEsol or PBEsol+U, an HSE06 relaxation, and the couplings in HSE06 and then in the three other methods, in VASP (180 atoms): 12,875 s on 16 vCPUs (Intel Xeon)."]}